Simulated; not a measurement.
{"formula": "Ba2RhGe", "space_group": "R3m", "property": "electric field gradients and quadrupole couplings", "method": {"name": "r²SCAN+rVV10", "program": "dft", "known_error": "In our tests on 74 crystals, none a known magnet or with a U, 83 quadrupole couplings lay typically 10% from the measured ones, but small ones can be far off, and in four salts with nearly degenerate d orbitals Fe's Mössbauer splittings were mostly 1.6 to 3 times too large."}, "notes": ["The gradients are for atoms at rest. Vzz is the tensor's principal value of largest size. A coupling is the size of eQVzz/h, for the isotope's tabulated quadrupole moment Q (Stone, IAEA, INDC(NDS)-0833, 2021). A site's number counts its element's sites in the structure's order.", "The gradients are those of the magnetic state, whose order, uneven filling of the orbitals or slight distortion can give a site a gradient or an asymmetry that the structure's symmetry forbids. Where it makes a site's atoms differ, the largest is given. An NQR line leaves out the hyperfine field of that order, which would split it.", "The remaining notes are on the crystal's structure and ground state.", "r²SCAN+rVV10 can give a metal moments that are too large, or that the real one lacks, and can choose the wrong order."], "caution": "Some of these results are doubtful; see the notes after them.", "values": {"sites": {"Ba1": {"Vzz_1e21_V_per_m2": -5.87, "asymmetry": 0.04, "Vzz_axis": "along c", "isotope": "137Ba", "quadrupole_coupling_size_MHz": 33.5, "highest_NQR_line_MHz": 16.7}, "Ba2": {"Vzz_1e21_V_per_m2": -5.72, "asymmetry": 0.04, "Vzz_axis": "along c", "isotope": "137Ba", "quadrupole_coupling_size_MHz": 32.6, "highest_NQR_line_MHz": 16.3}, "Rh": {"Vzz_1e21_V_per_m2": 9.89, "asymmetry": 0.11}, "Ge": {"Vzz_1e21_V_per_m2": 7.49, "asymmetry": 0.06, "isotope": "73Ge", "quadrupole_coupling_size_MHz": 35.5, "highest_NQR_line_MHz": 5.91}}}, "structure": {"cell": {"a": 4.369, "c": 26.231}, "sites": [["Ba", "3a", 0, 0, 0], ["Ba", "3a", 0, 0, 0.1648], ["Rh", "3a", 0, 0, 0.4159], ["Ge", "3a", 0, 0, 0.7491]], "relaxed_in": "r²SCAN+rVV10", "starting_structure": "a calculated one from the Alexandria database"}, "ground_state": {"method": "r²SCAN+rVV10", "program": "dft", "energy_above_hull_meV_per_atom": 51, "magnetic_order": "antiferromagnetic"}, "notes_on_the_results": {"notes": ["At Rh and Ge, a coarser mesh of k-points may change the gradient by up to a quarter, or by 0.04 × 10²¹ V/m² where it is small.", "The remaining notes are on the crystal's structure and ground state.", "In its magnetic order, a distortion strains the crystal by up to 1.5% and shifts atoms by up to 0.05 Å, which is averaged out in the structure that is given."]}, "run_times": {"this_property": ["r²SCAN+rVV10 single point with electric field gradients, 2 runs (8 atoms, spin-polarised): 12 min (672 k-points) and 47 min (1,386 k-points) on 16 vCPUs (Intel Xeon)."]}}